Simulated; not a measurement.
{"formula": "SrSiO3", "space_group": "Pm-3m", "property": "relaxed structure and formation energy", "method": {"name": "r²SCAN", "program": "dft", "known_error": "On oxides and halides in our tests, it missed measured formation enthalpies by 0.07 eV per atom and volumes by 1% on average. Its competing phases and elements may have used one too. Put on one zero, their energies agreed within 0.13 meV per atom in nine of ten, but about one magnetic run in fifty ended in another state."}, "notes": ["The hull is built from a list of measured and predicted phases of these elements, in the same method. Most of those were relaxed by a learned potential and then loosely by DFT, which in a few left the potential's cell as it was.", "The formation energy is relative to fcc Sr (ferromagnetic in r²SCAN, unlike the real metal; the moments lower that metal by about 8 meV per Sr atom), diamond Si and O₂ molecules.", "The gap in r²SCAN is typically 20 to 30% too narrow, by our tests."], "structure": {"cell": {"a": 3.658}, "sites": [["Sr", "1a", 0, 0, 0], ["Si", "1b", 0.5, 0.5, 0.5], ["O", "3c", 0, 0.5, 0.5]], "relaxed_in": "r²SCAN", "before_relaxation": {"source": "a guess, made by putting other elements into a known structure and scaling its cell", "space_group": "Pnma", "cell": {"a": 5.234, "b": 7.324, "c": 5.072}, "sites": [["Sr", "4c", 0.056, 0.25, 0.4859], ["Si", "4a", 0, 0, 0], ["O", "4c", 0.4665, 0.25, 0.6018], ["O", "8d", 0.2013, 0.5526, 0.6962]]}}, "values": {"formation_energy_eV_per_atom": -2.992, "energy_above_hull_meV_per_atom": 278, "cohesive_energy_eV_per_atom": 5.99, "band_gap_eV": 3.77, "gap_is_direct": false, "least_direct_gap_eV": 4.48, "density_g_per_cm3": 5.55, "volume_Å3_per_atom": 9.79, "magnetic_order": "none", "dimensions_of_bonding": 3, "is_polar": false, "nearest_neighbours_Å": {"Si–O": 1.83, "Sr–O": 2.59}, "neighbours": {"Sr": "12 O at 2.59 Å [SrO₁₂ cuboctahedron]", "Si": "6 O at 1.83 Å [SiO₆ octahedron]", "O": "2 Si at 1.83 Å (180° apart) and 4 Sr at 2.59 Å"}, "shortest_distances_of_other_pairs_Å": {"Sr–Si": 3.17, "Sr–Sr": 3.66, "Si–Si": 3.66}, "lowest_mixture_of_other_formulas": [{"formula": "Sr2SiO4", "space_group": "P2_1/c", "share_of_atoms": 0.7, "formation_energy_eV_per_atom": -3.296, "structure_is_from": "the Materials Project"}, {"formula": "SiO2", "space_group": "P3_221", "share_of_atoms": 0.3, "formation_energy_eV_per_atom": -3.021, "structure_is_from": "the Materials Project"}], "energy_above_that_mixture_meV_per_atom": 222}, "measured": ["Measured on SrSiO3 (hexagonal Sr3Si3O9): density 3.65 g/cm³ (single crystal).", "Measured on SrSiO3 (C2/c): formation enthalpy -1601 kJ/mol (298 K).", "Measured on SrSiO3 (C2/c): formation enthalpy -1633.9 kJ/mol (298 K).", "Measured on SrSiO3 (C2/c): formation enthalpy -1633.9 kJ/mol, or -3.3868 eV/atom (298 K).", "Measured on SrSiO3 (C2/c): volume 14.92 Å³/atom (293 K, diffraction).", "Measured on SrSiO3 (C2/c): volume 14.87 Å³/atom (293 K, diffraction)."], "notes_on_the_results": {"notes": ["DFT reaches this structure both by itself and after a learned potential has taken the relaxation's first steps. No distortion of lower symmetry was looked for, except any that an order of spins or orbitals brings, so the crystal may be unstable against one.", "The crystal's relaxation began in space group Pnma with 20 atoms in the primitive cell, and ended within 0.03 Å of the higher symmetry of space group Pm-3m.", "Through its 12 O, Sr shares faces with 6 Sr and 8 Si, and corners with 12 Sr. Through its 6 O, Si shares faces with 8 Sr, and corners with 6 Si (Si–O–Si 180°).", "The crystal lies 278 meV per atom above another structure of this formula, a measured one (COD 2006166) in space group C2/c. That structure has a formation energy of −3.271 eV per atom and 14.9 Å³ per atom, and is listed with 30 atoms in its primitive cell. On its own mesh of k-points, that structure's gap is 5.3 eV in r²SCAN.", "No moments survive from a start with parallel spins.", "The band gap is indirect, from R to Γ. The least direct gap lies at Γ."]}, "run_times": {"relaxation_and_ground_state": ["The learned potential PET-MAD, first guess at the structure, which DFT may not use (20 atoms): 11 s on 4 vCPUs (Intel Xeon).", "r²SCAN single point, 4 runs: from 5 s (5 atoms, 686 k-points) to 15 s (20 atoms, 72 k-points, spin-polarised) on 4 vCPUs (AMD EPYC), summing to 41 s.", "r²SCAN relaxation, 2 runs (20 atoms): 10 s (72 k-points, 7 steps) and 15 s (200 k-points, 2 steps) on 16 vCPUs (AMD EPYC).", "r²SCAN relaxation, 2 runs: 5 s (5 atoms, 256 k-points, 2 steps) and 12 s (20 atoms, 36 k-points, 6 steps) on 4 vCPUs (AMD EPYC).", "r²SCAN single point with band energies, 2 runs (5 atoms, 256 k-points): 5 s (bands at 16 k-points) and 6 s (bands at 72 k-points) on 4 vCPUs (AMD EPYC).", "Together these used 12 vCPU-minutes."]}}